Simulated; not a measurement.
{"formula": "LuCo3B2", "space_group": "P6/mmm", "property": "relaxed structure and ground state", "method": {"name": "HSEsol", "program": "dft", "in_general": "The crystal is relaxed with density functional theory in a plane-wave PAW code, using HSEsol, a hybrid of PBEsol with a quarter of exact exchange at short range, with spin. DFT starts from a learned potential's guess (PET-MAD or PET-OMat) where that lies near the starting structure, and from the starting structure too where the guess goes far. A few collinear magnetic orders are tried wherever a moment survives, and the relaxation keeps the starting symmetry unless such an order lowers it. All this is at 0 K, for perfectly ordered crystals, without zero-point energy, spin–orbit coupling, a Hubbard U or long-range dispersion forces. Here r²SCAN relaxes each crystal first and searches its magnetic orders. HSEsol then relaxes it again on a coarser k-mesh, and its energy is corrected to the usual mesh by the change that r²SCAN shows between the two. In HSE06, where we tested it, that leaves an error of about 2 meV per atom in an insulator, and up to 20 in a metal. Where both functionals give a crystal no moments and a gap of over 0.15 eV, and r²SCAN shows that the coarser mesh displaces its structure, that is corrected in the same way.", "caveats": ["In a magnetic alloy or element, HSEsol has several states of the d orbitals, and one of lower symmetry may lie below this one. In our tests in HSE06 one did in four of eight such metals, by 0.04 to 0.21 eV per atom. Opposed spins can themselves lower the symmetry and reach such a state, so the difference between the two orders may be off by as much.", "The hcp Co that was compared keeps the crystal's symmetry. In our tests in HSE06, a state of its d orbitals with lower symmetry lay up to 0.11 eV per atom below that, though still above fcc Co.", "HSEsol keeps HSE06's screening length, which HSE06's authors chose partly by its agreement with 13 solids' measured band gaps."]}, "notes": ["In a magnetic alloy or element, HSEsol has several states of the d orbitals, and one of lower symmetry may lie below this one. In our tests in HSE06 one did in four of eight such metals, by 0.04 to 0.21 eV per atom. Opposed spins can themselves lower the symmetry and reach such a state, so the difference between the two orders may be off by as much.", "HSEsol began from r²SCAN's result, and ran on a coarser k-mesh. Its energy is corrected to the usual mesh by the change that r²SCAN shows between the two, which in a metal leaves it uncertain by 5 to 20 meV per atom.", "The hcp Co that was compared keeps the crystal's symmetry. In our tests in HSE06, a state of its d orbitals with lower symmetry lay up to 0.11 eV per atom below that, though still above fcc Co."], "values": {"volume_Å3_per_atom": 10.26, "density_g_per_cm3": 10.07, "formation_energy_eV_per_atom": -0.348, "band_gap_eV": 0.0, "magnetic_order": "ferrimagnetic", "net_spin_moment_μB_per_formula_unit": 0.28, "largest_atomic_spin_moment_μB": 0.96}, "structure": {"cell": {"a": 4.961, "c": 2.889}, "sites": [["Lu", "1a", 0, 0, 0], ["Co", "3g", 0.5, 0, 0.5], ["B", "2c", "1/3", "2/3", 0]], "relaxed_in": "HSEsol", "starting_structure": "a measured one from the Crystallography Open Database", "before_relaxation": {"space_group": "P6/mmm", "cell": {"a": 4.959, "c": 3.035}, "sites": [["Lu", "1a", 0, 0, 0], ["Co", "3g", 0.5, 0, 0.5], ["B", "2c", "1/3", "2/3", 0]]}}, "measured": ["Measured at an unlisted temperature: a = 4.959 Å and c = 3.035 Å (Dopovidi Akademii Nauk Ukrains'koi RSR, Seriya A: Fiziko-Tekhnichni ta Matematichni Nauki, page 939, 1969; COD 1510620). The relaxed volume is 4.7% smaller."], "notes_on_the_results": {"notes": ["Relaxed LuCo₃B₂: space group P6/mmm, 6 atoms in the primitive cell, 10.26 Å³ per atom, 10.07 g/cm³", "Neighbours: Lu has 6 B at 2.86 Å, 12 Co at 2.87 Å and 2 Lu at 2.89 Å. Co has 4 B at 2.03 Å, 4 Co at 2.48 Å and 4 Lu at 2.87 Å. B has 6 Co at 2.03 Å and 3 Lu at 2.86 Å [BCo₆Lu₃ tricapped trigonal prism].", "Formation energy: −0.348 eV per atom, from hcp Lu (space group P6_3/mmc, ferromagnetic in the lowest state that our search found in HSEsol, unlike the real metal), ferromagnetic fcc Co (space group Fm-3m; HSEsol puts this form 172 meV per atom lower than hcp Co) and α-rhombohedral B (space group R-3m).", "Magnetism: ferrimagnetic, with a net moment of 0.28 μB per formula unit (μ₀M = 0.053 T). Spins are opposed in 2/3 of the Co–Co pairs at 2.48 Å and in none at 2.89 Å. The moments within atomic spheres, whose radii are about 0.4 of each atom's shortest bond and so grow with it, are Lu −0.03; Co 0.71 and −0.96 μB. r²SCAN searched the magnetic orders from seven collinear starts, and its best with opposed spins was then relaxed in HSEsol, as were parallel spins. In HSEsol it lies 34 meV per Co below them, give or take 40 on these k-meshes, which is too little to rank them. In r²SCAN itself, the best order with opposed spins lies 8.9 meV per Co below parallel spins.", "r²SCAN had relaxed the crystal to 10.45 Å³ per atom.", "Band gap (HSEsol): none, so it is a metal."], "on_the_method": {"caveats": ["Its ground state is ferrimagnetic by opposed spins, unequal in size or number, on sites that are all alike in the starting structure."]}}, "run_times": {"this_calculation": ["r²SCAN single point, 16 runs: from 3 s (6 atoms, 588 k-points, light settings) to 50 s (12 atoms, 288 k-points, spin-polarised, light settings) on 4 vCPUs, summing to 3.4 min.", "r²SCAN single point, 2 runs (spin-polarised): 8 s (6 atoms, 1,700 k-points) and 18 s (12 atoms, 850 k-points) on 16 vCPUs (AMD EPYC).", "r²SCAN relaxation (6 atoms, 768 k-points, spin-polarised, 7 steps): 15 s on 4 vCPUs (AMD EPYC).", "r²SCAN relaxation, 3 runs (spin-polarised): from 15 s to 35 s (both of those: 6 atoms, 1,700 k-points, 5 steps) on 16 vCPUs, summing to 75 s.", "HSEsol single point, 6 runs (6 atoms, 225 k-points, spin-polarised): 42 s to 6.8 min each on 16 vCPUs, summing to 16 min.", "HSEsol relaxation, 2 runs (6 atoms, 225 k-points, spin-polarised, 5 steps): 7.5 to 8.2 min each on 16 vCPUs.", "Together these used 9.1 vCPU-hours."]}}